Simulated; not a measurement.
{"material": "amorphous SiO₂/largely crystalline HfO₂ with an oxide layer of 75% Sc and 25% In", "family": "dipole layers between amorphous silica and largely crystalline hafnia", "design": {"dopant": "Sc", "codopant": "In", "share": 25}, "added_cations_1e14_per_cm2": {"In": 1.81, "Sc": 5.44}, "method": "Learned potentials made this structure. NEP89 quenched the two films, and PET-MAD relaxed them, and then, with every mass set to 25 u, melted the middle of the stack at 5000 K, held it at 3200 K for 4.5 ps, cooled it to 1400 K in 9 ps and then to 100 K, and relaxed it. r²SCAN at 500 eV (PAW, Γ point, dipole correction) then relaxed it for up to 12 steps, towards 0.12 eV/Å. Atoms tagged 0 stayed where the potentials put them, and those tagged 2 moved as one body. The undoped stacks' and crystalline oxides' values were calculated beforehand in the DFT code, with the same PAW files. A threshold shift is the vacuum step of a blank, which is the same stack with a layer of HfO₂, less this stack's.", "check_against_measurements": "This method missed its check: for six elements, differences between mean shifts were 0.32 V off, where 0.25 was allowed and predicting no change gives 0.44. That supports a large change's direction, and not its size. The other quantities are unchecked. No measured shift was compared for In. Measured with Sc alone, in other stacks: −0.05 V for a whole film of its oxide, with fixed charge taken out (Adachi et al., ECS Transactions 11(4), 157, 2007).", "limits": "There is no silicon channel, gate metal or fixed charge, and the layer was put at the interface by hand. The potentials have no explicit long-range electrostatics. PET-MAD's energies favour large dipoles more than r²SCAN's do, so it probably exaggerates differences between layers. The slab's free faces can set its gap. The melt's height is fixed by an assumed volume for each oxide, which the added thickness mostly repeats.", "note": "This is one small glass. Its step scatters from glass to glass by 0.6 to 1.2 V, depending on the layer, so only the mean of many is a prediction. A state's shares are as the DFT code divides it among the atoms, and another division would give other shares.", "zero_of_the_shifts": "The blank only adds HfO₂ to HfO₂, which should shift nothing, yet its vacuum step lies 0.26 ± 0.05 V from that of the stack with no layer, for an unknown cause. So the zero of these shifts is unsure by about that much, and those from the blank were mostly more negative than the measured ones. This layer's mean shift is negative from the blank and positive from the stack with no layer, so the calculation doesn't show which way it moves a threshold.", "threshold_shift_of_all_cells_V": {"mean": -0.006, "standard_error": 0.071, "cells": 124, "mean_from_the_stack_with_no_layer": 0.261}, "r2SCAN": {"vacuum_step_hafnia_less_silica_eV": -0.381, "slab_gap_eV": 3.377, "highest_filled_state_shares": {"O": 0.95, "Si": 0.0, "Hf": 0.05, "Sc": 0.0, "In": 0.0}, "lowest_empty_state_shares": {"O": 0.5, "Si": 0.01, "Hf": 0.12, "Sc": 0.05, "In": 0.32}, "threshold_shift_V": -1.295, "largest_force_left_eV_per_angstrom": 0.079, "dopants": {"In": {"effective_coordination_number": 4.68, "oxygen_bond_angstrom": 2.132, "share_of_its_oxygens_on_Si": 0.2, "share_of_its_oxygens_on_Hf": 0.9}, "Sc": {"effective_coordination_number": 4.3, "oxygen_bond_angstrom": 2.035, "share_of_its_oxygens_on_Si": 0.65, "share_of_its_oxygens_on_Hf": 0.54}}, "Si_O_Si_bridges": 37, "oxygens_on_one_Si": 22, "O_O_bonds": 0}, "structure_from_the_learned_potentials": {"cell_angstrom": [10.5, 10.5, 29.0], "elements": "O O O O Si O O Si Si Si O O Si O O O O Si Si O O O O O Si Si O Si O O O O O Si Si Si O Si Si Si Si O O O O O O Si O O O O O O O O O O Si Si Si O O Si O O Si O O O Si O O O Hf O O Hf O O O Hf O O Hf O Hf Hf O O O O Hf Hf Hf O O O Hf Hf O O O O O O O Hf Hf Hf Hf O O Hf Hf O O O O Hf O O Hf Hf O Hf O Hf O O O Hf O O O O O O Hf O O O O O Sc O O O O O O Sc Sc In O Sc O Sc Sc O In O O O", "tags": "01001011111001110110111010011010100000000111001001101010000100000110111021211212122221222112111221122222221111111222111112112112121212122222121111111111111111111111", "positions_angstrom": [[6.782, 2.084, 7.577], [7.642, 8.151, 10.876], [2.41, 1.189, 8.374], [6.141, 0.869, 5.337], [2.217, 10.323, 14.834], [6.708, 7.78, 6.606], [2.776, 7.14, 11.394], [10.394, 0.672, 11.531], [10.032, 5.425, 9.857], [6.695, 8.359, 12.262], [0.797, 4.122, 13.881], [4.824, 8.987, 5.458], [7.979, 6.825, 7.024], [0.822, 1.626, 17.345], [4.734, 6.012, 10.06], [10.183, 7.118, 10.225], [10.348, 5.186, 8.259], [2.358, 0.529, 9.846], [8.487, 7.226, 9.925], [9.706, 1.882, 7.98], [1.246, 1.207, 10.78], [0.201, 9.644, 12.006], [8.401, 5.578, 10.042], [5.014, 4.557, 7.774], [4.799, 2.044, 10.597], [10.426, 5.354, 6.644], [1.465, 5.712, 6.192], [10.496, 5.034, 12.816], [2.019, 9.408, 9.537], [2.702, 5.34, 8.469], [0.219, 4.73, 11.157], [10.083, 3.88, 6.087], [9.828, 1.476, 12.768], [9.359, 0.531, 8.814], [7.016, 2.098, 5.964], [4.957, 0.007, 6.065], [5.346, 5.989, 5.516], [6.513, 0.741, 8.434], [1.21, 9.049, 8.097], [5.143, 7.518, 6.125], [9.977, 2.309, 6.433], [5.235, 7.77, 11.899], [6.939, 9.692, 17.331], [0.6, 6.636, 13.063], [9.336, 6.486, 6.148], [7.905, 10.429, 8.452], [3.752, 0.79, 10.554], [2.366, 6.455, 7.342], [0.948, 1.643, 6.098], [6.485, 9.912, 12.588], [6.074, 1.375, 9.847], [7.331, 5.355, 7.213], [0.907, 9.235, 14.726], [8.602, 1.874, 5.624], [4.185, 3.433, 9.927], [1.222, 7.476, 7.888], [6.362, 3.542, 5.564], [3.753, 7.246, 6.988], [2.174, 0.802, 6.778], [4.258, 6.544, 11.553], [5.979, 4.816, 6.494], [10.334, 9.829, 8.373], [5.356, 10.391, 7.663], [4.13, 4.898, 9.09], [1.809, 9.721, 6.75], [3.333, 10.072, 13.72], [4.138, 2.973, 16.286], [3.577, 0.885, 5.958], [9.277, 0.787, 10.371], [5.151, 2.211, 12.177], [7.011, 9.972, 15.732], [8.545, 7.534, 8.343], [7.687, 5.617, 21.836], [9.209, 1.662, 20.057], [2.435, 6.736, 22.133], [2.466, 7.341, 19.947], [9.416, 2.165, 15.444], [9.437, 1.485, 22.134], [6.104, 9.418, 19.824], [7.684, 8.144, 21.644], [9.456, 6.664, 15.636], [4.185, 4.153, 23.233], [4.177, 2.896, 21.65], [5.935, 8.109, 23.596], [2.434, 1.488, 22.134], [4.319, 2.34, 14.812], [5.937, 6.735, 22.128], [4.184, 9.402, 23.231], [2.438, 5.302, 23.663], [4.303, 6.948, 17.723], [2.821, 10.115, 16.304], [0.682, 8.143, 21.647], [7.678, 8.227, 19.493], [0.685, 7.285, 14.965], [4.213, 3.099, 19.583], [5.938, 5.301, 23.656], [0.683, 2.894, 21.652], [5.941, 6.537, 15.711], [2.47, 0.608, 18.115], [5.936, 1.486, 22.133], [9.436, 2.858, 23.604], [2.433, 8.11, 23.602], [5.935, 0.05, 23.659], [2.436, 0.052, 23.66], [4.185, 0.371, 21.841], [7.685, 2.893, 21.649], [8.492, 9.711, 15.17], [9.366, 5.756, 17.764], [7.725, 3.001, 19.556], [2.219, 5.506, 17.412], [4.339, 8.124, 19.546], [7.656, 6.916, 17.956], [0.707, 6.883, 17.902], [0.685, 9.398, 23.232], [7.686, 9.398, 23.23], [9.436, 0.048, 23.661], [4.033, 9.818, 18.536], [2.778, 1.685, 19.852], [5.913, 6.858, 19.896], [6.04, 5.679, 17.688], [9.268, 9.319, 18.956], [7.686, 0.368, 21.842], [0.733, 2.984, 15.59], [7.718, 5.913, 14.624], [9.434, 8.107, 23.599], [0.583, 8.141, 19.536], [4.211, 1.962, 17.619], [7.687, 4.152, 23.229], [6.01, 4.181, 19.108], [9.434, 5.301, 23.658], [1.364, 1.211, 14.694], [0.686, 4.15, 23.236], [3.118, 4.588, 18.882], [5.934, 2.861, 23.601], [6.803, 4.086, 14.269], [0.686, 0.367, 21.841], [0.687, 5.616, 21.843], [2.434, 2.86, 23.606], [9.437, 6.734, 22.13], [4.177, 8.146, 21.647], [7.688, 1.843, 17.849], [4.184, 5.619, 21.842], [1.205, 9.902, 18.955], [7.851, 4.817, 16.612], [5.179, 0.401, 13.692], [6.581, 1.016, 15.264], [0.432, 4.605, 16.876], [5.641, 9.26, 15.124], [2.474, 6.746, 15.698], [9.412, 6.971, 19.961], [7.347, 7.42, 13.398], [5.827, 0.36, 18.49], [5.07, 3.75, 13.458], [7.462, 2.826, 15.901], [8.995, 4.389, 19.068], [9.846, 0.421, 14.385], [5.254, 4.084, 16.569], [1.099, 7.996, 11.453], [4.469, 7.787, 15.808], [5.883, 1.762, 19.992], [9.703, 0.747, 18.327], [8.969, 5.148, 13.213], [4.371, 5.36, 12.641], [2.673, 3.711, 16.284]]}, "structure_after_r2SCAN": {"cell_angstrom": [10.5, 10.5, 29.0], "elements": "O O O O Si O O Si Si Si O O Si O O O O Si Si O O O O O Si Si O Si O O O O O Si Si Si O Si Si Si Si O O O O O O Si O O O O O O O O O O Si Si Si O O Si O O Si O O O Si O O O Hf O O Hf O O O Hf O O Hf O Hf Hf O O O O Hf Hf Hf O O O Hf Hf O O O O O O O Hf Hf Hf Hf O O Hf Hf O O O O Hf O O Hf Hf O Hf O Hf O O O Hf O O O O O O Hf O O O O O Sc O O O O O O Sc Sc In O Sc O Sc Sc O In O O O", "tags": "01001011111001110110111010011010100000000111001001101010000100000110111021211212122221222112111221122222221111111222111112112112121212122222121111111111111111111111", "positions_angstrom": [[6.782, 2.084, 7.577], [7.878, 8.371, 10.807], [2.41, 1.189, 8.374], [6.141, 0.869, 5.337], [2.485, 10.524, 14.704], [6.708, 7.78, 6.606], [2.959, 7.344, 11.352], [10.419, 0.752, 11.501], [10.16, 5.519, 9.856], [6.892, 8.535, 12.15], [1.109, 4.265, 13.739], [4.824, 8.987, 5.458], [7.979, 6.825, 7.024], [1.178, 1.89, 17.178], [4.773, 6.048, 9.99], [10.326, 7.231, 10.158], [10.348, 5.186, 8.259], [2.369, 0.562, 9.847], [8.628, 7.319, 9.926], [9.706, 1.882, 7.98], [1.236, 1.289, 10.702], [0.302, 9.763, 12.034], [8.544, 5.684, 10.138], [5.014, 4.557, 7.774], [4.814, 2.076, 10.587], [10.426, 5.354, 6.644], [1.465, 5.712, 6.192], [10.787, 5.223, 12.753], [2.029, 9.437, 9.533], [2.702, 5.34, 8.469], [0.495, 4.902, 11.094], [10.083, 3.88, 6.087], [9.891, 1.623, 12.708], [9.359, 0.531, 8.814], [7.016, 2.098, 5.964], [4.957, 0.007, 6.065], [5.346, 5.989, 5.516], [6.513, 0.741, 8.434], [1.21, 9.049, 8.097], [5.143, 7.518, 6.125], [9.977, 2.309, 6.433], [5.471, 7.904, 11.693], [7.234, 9.79, 17.223], [0.837, 6.817, 13.061], [9.336, 6.486, 6.148], [7.905, 10.429, 8.452], [3.746, 0.839, 10.582], [2.366, 6.455, 7.342], [0.948, 1.643, 6.098], [6.673, 10.081, 12.477], [6.061, 1.38, 9.828], [7.331, 5.355, 7.213], [1.185, 9.431, 14.663], [8.602, 1.874, 5.624], [4.172, 3.452, 9.927], [1.222, 7.476, 7.888], [6.362, 3.542, 5.564], [3.753, 7.246, 6.988], [2.174, 0.802, 6.778], [4.427, 6.706, 11.466], [5.979, 4.816, 6.494], [10.334, 9.829, 8.373], [5.356, 10.391, 7.663], [4.13, 4.898, 9.09], [1.809, 9.721, 6.75], [3.598, 10.206, 13.603], [4.451, 3.18, 16.126], [3.577, 0.885, 5.958], [9.275, 0.78, 10.369], [5.262, 2.302, 12.12], [7.305, 10.104, 15.628], [8.545, 7.534, 8.343], [8.026, 5.88, 21.571], [9.556, 1.905, 19.799], [2.774, 6.999, 21.868], [2.77, 7.534, 19.643], [9.732, 2.354, 15.375], [9.776, 1.748, 21.869], [6.413, 9.663, 19.644], [8.024, 8.406, 21.379], [9.666, 6.845, 15.455], [4.524, 4.416, 22.968], [4.516, 3.159, 21.385], [6.275, 8.372, 23.331], [2.774, 1.75, 21.869], [4.602, 2.495, 14.677], [6.276, 6.998, 21.863], [4.524, 9.665, 22.966], [2.777, 5.565, 23.398], [4.588, 7.176, 17.479], [3.109, 10.377, 16.165], [1.021, 8.406, 21.382], [7.983, 8.508, 19.187], [0.949, 7.503, 14.996], [4.564, 3.351, 19.358], [6.278, 5.564, 23.391], [1.022, 3.156, 21.387], [6.197, 6.659, 15.504], [2.789, 0.856, 17.973], [6.276, 1.748, 21.868], [9.775, 3.121, 23.339], [2.772, 8.372, 23.337], [6.274, 0.312, 23.394], [2.776, 0.314, 23.395], [4.524, 0.633, 21.576], [8.024, 3.156, 21.384], [8.797, 9.86, 15.095], [9.666, 6.004, 17.551], [8.065, 3.228, 19.319], [2.576, 5.774, 17.206], [4.653, 8.357, 19.298], [7.947, 7.136, 17.702], [1.02, 7.254, 17.471], [1.024, 9.661, 22.966], [8.025, 9.66, 22.964], [9.776, 0.311, 23.396], [4.345, 10.071, 18.362], [3.094, 1.963, 19.657], [6.238, 7.104, 19.612], [6.339, 5.902, 17.503], [9.616, 9.544, 18.645], [8.025, 0.631, 21.577], [1.053, 3.197, 15.469], [7.979, 6.062, 14.453], [9.774, 8.369, 23.334], [0.906, 8.384, 19.26], [4.522, 2.186, 17.454], [8.026, 4.414, 22.964], [6.358, 4.417, 18.906], [9.774, 5.563, 23.393], [1.64, 1.41, 14.514], [1.025, 4.413, 22.971], [3.508, 4.851, 18.648], [6.274, 3.124, 23.336], [7.063, 4.219, 14.068], [1.025, 0.63, 21.576], [1.027, 5.878, 21.578], [2.774, 3.123, 23.341], [9.777, 6.997, 21.864], [4.516, 8.408, 21.382], [7.97, 2.002, 17.656], [4.524, 5.882, 21.576], [1.515, 10.175, 18.813], [8.141, 5.002, 16.43], [5.429, 0.577, 13.637], [6.866, 1.152, 15.186], [0.776, 4.88, 16.68], [5.94, 9.413, 15.002], [2.821, 6.909, 15.45], [9.747, 7.21, 19.639], [7.553, 7.586, 13.264], [6.143, 0.592, 18.3], [5.307, 3.92, 13.32], [7.74, 3.007, 15.731], [9.339, 4.6, 18.822], [10.124, 0.6, 14.318], [5.611, 4.241, 16.38], [1.238, 8.126, 11.443], [4.741, 7.91, 15.543], [6.215, 2.008, 19.756], [10.009, 0.992, 18.065], [9.244, 5.286, 13.085], [4.578, 5.572, 12.599], [3.011, 3.962, 16.099]]}, "run_times": ["melt and quench of 2 cells with the learned potential PET-MAD, 64 runs (164 atoms): 2,433 to 5,319 s each on 4 vCPUs (AMD EPYC, Intel Xeon).", "r²SCAN relaxation, 126 runs (164 atoms): 102 to 1,076 s each on 16 vCPUs (AMD EPYC, Intel Xeon).", "HSE06 single point, 4 runs (164 atoms): 652 to 1,494 s each on 16 vCPUs (AMD EPYC, Intel Xeon)."]}